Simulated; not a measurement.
{"formula": "CaNiP2O7", "space_group": "P-1", "property": "surface energy and band edges", "of": {"face": "(1 0 1)", "termination": "2 O, with Ni at 0.20 Å beneath it as cut"}, "method": {"name": "r²SCAN+U (U = 2.4 eV on Ni) on a slab, with HSE06 for the band edges that are marked so", "program": "dft", "known_error": "Magnets with a gap are untested, and on ten faces of other crystals ionisation energies were on average 0.8 eV too low in r²SCAN and 0.4 eV off in HSE06, and up to 1.7 and 1.1 too low. No slab in those tests had a U."}, "notes": ["The slab was started in the crystal's magnetic order, and no other was tried at the face.", "The band edges are the crystal's own, and leave out the face's states in the gap.", "The moments are sizes, for each element's outermost atoms, however deep those lie. Each is within a sphere whose radius is about 0.4 of its atom's shortest bond, so a change in that bond at the face changes the value by that alone.", "With a U, the d or f electrons at a face may have several states, and no other was sought.", "The slab is bare and stoichiometric. A learned potential (PET-OMat) chose its cut and starting positions, from which r²SCAN+U relaxed it, with its middle held. A reconstruction may have been missed.", "The remaining notes are on the crystal's structure and ground state.", "In our tests on oxides of divalent Mn or Ni, the gap in r²SCAN with a U was mostly too narrow, by up to 1.8 eV.", "r²SCAN+U can choose the wrong magnetic order, or give one to a crystal that really has none."], "structure": {"cell": {"a": 6.4, "b": 6.512, "c": 6.576, "alpha": 66.28, "beta": 87.6, "gamma": 82.68}, "sites": [["Ca", "2i", 0.1358, 0.2341, 0.3149], ["Ni", "2i", 0.3532, 0.4003, 0.7215], ["P", "2i", 0.1412, 0.7316, 0.2483], ["P", "2i", 0.3738, 0.8605, 0.8286], ["O", "2i", 0.0303, 0.3923, 0.7901], ["O", "2i", 0.0644, 0.8833, 0.3636], ["O", "2i", 0.2228, 0.8953, 0.0176], ["O", "2i", 0.2715, 0.7056, 0.7535], ["O", "2i", 0.3277, 0.5511, 0.3658], ["O", "2i", 0.3776, 0.1012, 0.656], ["O", "2i", 0.4113, 0.246, 0.0609]], "relaxed_in": "r²SCAN+U (U = 2.4 eV on Ni)", "starting_structure": "a measured one from the Crystallography Open Database", "slab": {"atoms": 220, "thickness_A": 21.7, "surface_cell": {"a": 9.96, "b": 12.12, "gamma": 108.5}}}, "values": {"surface_energy_J_per_m2": 0.47, "ionisation_energy_eV": 7.98, "electron_affinity_eV": 3.61, "ionisation_energy_hse06_eV": 8.78, "electron_affinity_hse06_eV": 3.09, "gap_at_face_eV": 3.41, "filled_surface_states_above_valence_top_eV": 0.49, "empty_surface_states_below_conduction_bottom_eV": 0.47, "tensile_surface_stress_averaged_over_directions_N_per_m": 1.4, "outer_atoms_move_out_from_slab_middle_A": {"O": {"least": -0.07, "greatest": 0.07}}, "moment_within_spheres_of_topmost_atoms_μB": {"Ni": 1.68}, "their_moment_within_spheres_in_the_crystal_μB": {"Ni": 1.75}}, "ground_state": {"method": "r²SCAN+U", "program": "dft", "energy_above_hull_meV_per_atom": 5, "magnetic_order": "antiferromagnetic"}, "notes_on_the_results": {"notes": ["The cut breaks 7.0 Ca–O (2.56 to 2.62 Å) and 7.0 Ni–O (2.10 to 2.15 Å) bonds per nm², besides 3.5 Ca–O (3.25 Å) contacts, for the two new faces together."]}, "run_times": {"this_property": ["The learned potential PET-OMat, first guess at the structure, which DFT may not use (44 atoms): 13 s on 4 vCPUs (Intel Xeon).", "The learned potential PET-OMat, screening and relaxations of candidate slabs, 4 runs: from 2.7 min (at most 96 atoms, 1 face) to 17 min (at most 200 atoms, 10 faces) on 16 vCPUs, summing to 29 min.", "r²SCAN+U relaxation in a fixed cell, 6 runs (spin-polarised, cell with vacuum): from 1.8 min (88 atoms, 4 k-points, 7 steps) to 11 min (220 atoms, 4 k-points, 7 steps) on 16 vCPUs (AMD EPYC), summing to 25 min.", "r²SCAN+U single point, 9 runs (spin-polarised, cell with vacuum): from 42 s (88 atoms, 4 k-points) to 5.2 min (220 atoms, 6 k-points) on 16 vCPUs (AMD EPYC), summing to 19 min.", "r²SCAN+U single point, 2 runs (44 atoms, spin-polarised): 71 s (36 k-points) and 89 s (32 k-points) on 4 vCPUs (Intel Xeon).", "r²SCAN+U single point (44 atoms, 36 k-points, spin-polarised): 4 s on one H100 GPU.", "r²SCAN+U single point with band energies, 5 runs (spin-polarised): from 10 s (44 atoms, 12 k-points, bands at 1 k-point) to 11 min (220 atoms, 6 k-points, bands at 14 k-points, cell with vacuum) on 16 vCPUs (AMD EPYC), summing to 22 min.", "HSE06 single point with band energies (44 atoms, 12 k-points, bands at 3 k-points, spin-polarised): 1.9 min on 16 vCPUs (AMD EPYC).", "HSE06 single point, 3 runs (spin-polarised, cell with vacuum): from 1.8 h (88 atoms, 4 k-points) to 3.5 h (132 atoms, 2 k-points) on 32 vCPUs, summing to 7.2 h.", "Together these used 256 vCPU-hours and 4 s of an H100.", "These runs were for 3 cuts of its faces together."]}}